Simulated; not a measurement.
{"formula": "Ag2ScGaSe4", "space_group": "I-4", "property": "infrared spectrum", "method": {"name": "r²SCAN+rVV10, from the harmonic vibrations at Γ and the Born charges, with the response to a field in r²SCAN", "program": "dft", "known_error": "In our tests of r²SCAN on 200 measured infrared and Raman lines of 41 crystals, half of the frequencies were within 1.6% and nine in ten within 7%, soft ones worst, but no intensity was compared with a measurement."}, "notes": ["By symmetry, the optical modes are 3A, seen in Raman spectra alone; and 6B + 6E, seen in both Raman and infrared spectra.", "Only a few kinds of bond are examined in naming a mode's motion, so it may also stretch others.", "The lines are at their harmonic, transverse frequencies. Stability away from Γ wasn't calculated. Intensities are areas, averaged over directions and for a mole of the formula as it's written. A relative one has the largest as 100, and is null where symmetry forbids the line. Brackets give the direction of the field that is absorbed. Only the main shares of the kinetic energy are given.", "The remaining notes are on the crystal's structure and ground state.", "r²SCAN+rVV10 puts Cu's and Ag's filled d levels too high, so such a compound's gap is typically 0.6 to 1.1 eV too narrow, and can close."], "caution": "Some of these results are doubtful; see the notes after them.", "structure": {"cell": {"a": 5.967, "c": 11.615}, "sites": [["Ag", "2a", 0, 0, 0], ["Ag", "2c", 0, 0.5, 0.25], ["Sc", "2b", 0, 0, 0.5], ["Ga", "2d", 0, 0.5, 0.75], ["Se", "8g", 0.2278, 0.263, 0.63]], "relaxed_in": "r²SCAN+rVV10", "starting_structure": "a calculated one from the Alexandria database"}, "values": {"infrared_active_lines": 12, "strongest_line_cm-1": 274, "its_intensity_km_per_mol": 577, "total_intensity_km_per_mol": 1614, "highest_polar_longitudinal_frequency_cm-1": 308, "lines": [{"frequency_cm-1": 19, "symmetry": "E (⊥ c)", "relative_intensity": 0, "raman_active": true, "kinetic_energy": "Ag 63%, Se 32%"}, {"frequency_cm-1": 43, "symmetry": "B (∥ c)", "relative_intensity": 0, "raman_active": true, "kinetic_energy": "Ag 63%, Se 20%, Ga 16%"}, {"frequency_cm-1": 57, "symmetry": "B (∥ c)", "relative_intensity": 0, "raman_active": true, "kinetic_energy": "Ag 54%, Se 32%"}, {"frequency_cm-1": 72, "symmetry": "E (⊥ c)", "relative_intensity": 2, "raman_active": true, "kinetic_energy": "Se 39%, Ag 30%, Ga 16%"}, {"frequency_cm-1": 126, "symmetry": "E (⊥ c)", "relative_intensity": 6, "raman_active": true, "kinetic_energy": "Ag 44%, Se 38%"}, {"frequency_cm-1": 140, "symmetry": "B (∥ c)", "relative_intensity": 10, "raman_active": true, "kinetic_energy": "Se 59%, Ag 23%, Ga 16%"}, {"frequency_cm-1": 151, "symmetry": "A", "relative_intensity": null, "raman_active": true, "kinetic_energy": "Se 100%"}, {"frequency_cm-1": 154, "symmetry": "B (∥ c)", "relative_intensity": 7, "raman_active": true, "kinetic_energy": "Se 68%, Ag 26%"}, {"frequency_cm-1": 155, "symmetry": "E (⊥ c)", "relative_intensity": 11, "raman_active": true, "kinetic_energy": "Se 68%, Ag 29%"}, {"frequency_cm-1": 169, "symmetry": "A", "relative_intensity": null, "raman_active": true, "kinetic_energy": "Se 100%"}, {"frequency_cm-1": 208, "symmetry": "A", "relative_intensity": null, "raman_active": true, "kinetic_energy": "Se 100%"}, {"frequency_cm-1": 236, "symmetry": "E (⊥ c)", "relative_intensity": 54, "raman_active": true, "kinetic_energy": "Ga 56%, Se 43%", "motion": "stretches Ga–Se"}, {"frequency_cm-1": 241, "symmetry": "B (∥ c)", "relative_intensity": 33, "raman_active": true, "kinetic_energy": "Ga 54%, Se 45%", "motion": "stretches Ga–Se"}, {"frequency_cm-1": 274, "symmetry": "E (⊥ c)", "relative_intensity": 100, "raman_active": true, "kinetic_energy": "Sc 70%, Se 30%", "motion": "stretches Sc–Se"}, {"frequency_cm-1": 283, "symmetry": "B (∥ c)", "relative_intensity": 56, "raman_active": true, "kinetic_energy": "Sc 72%, Se 27%", "motion": "stretches Sc–Se"}]}, "ground_state": {"method": "r²SCAN+rVV10", "program": "dft", "energy_above_hull_meV_per_atom": 101, "magnetic_order": "none"}, "notes_on_the_results": {"notes": ["The Born charges, as means over directions and each element's atoms, are 1.07 for Ag, 2.89 for Sc, 2.83 for Ga and −1.96 for Se. A line's dipole needn't follow from the mean Born charges, since their principal values run from −3.02 to −1.21 for Se.", "The lowest vibration at Γ, at 19 cm⁻¹, is too near zero to tell whether the crystal would distort."]}, "run_times": {"this_property": ["r²SCAN+rVV10 finite-difference Γ-point phonons with their ground state (8 atoms, 75 k-points): 50 s on 16 vCPUs (Intel Xeon).", "r²SCAN DFPT permittivity and Born charges with their ground state (8 atoms, 75 k-points, further k-points of its own for the field's response): 51 s on 16 vCPUs (Intel Xeon).", "Together these used 27 vCPU-minutes."]}}